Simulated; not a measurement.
{"formula": "ZrNbPd14", "space_group": "P4/mmm", "property": "plasma frequency and Fermi velocity", "method": {"name": "r²SCAN", "program": "The DFT code and BoltzTraP2 26.3.1", "known_error": "In our tests on 28 metals, its plasma frequencies missed the measured ones by 13% in the median and were mostly too high, most of all in the magnets Fe and FeSn, at 1.7 and 2.6 times the measured."}, "notes": ["The sums over the Fermi surface are at 300 K, without spin–orbit coupling. The plasma frequency is Drude's, unscreened. All electrons are taken to have one mean free path λ, which isn't calculated. Correlations that make electrons heavier are left out."], "caution": "Some of these results are doubtful; see the notes after them.", "structure": {"cell": {"a": 5.583, "c": 7.862}, "sites": [["Zr", "1a", 0, 0, 0], ["Nb", "1c", 0.5, 0.5, 0], ["Pd", "1b", 0, 0, 0.5], ["Pd", "1d", 0.5, 0.5, 0.5], ["Pd", "2e", 0, 0.5, 0.5], ["Pd", "2f", 0, 0.5, 0], ["Pd", "8r", 0.2522, 0.2522, 0.2457]], "relaxed_in": "r²SCAN", "starting_structure": "a calculated one from the Alexandria database"}, "values": {"plasma_frequency_eV": 3.88, "rms_fermi_velocity_1e5_m_per_s": 3.12, "resistivity_times_mean_free_path_1e-16_ohm_m2": 13.2, "lowest_plasma_frequency_eV": 3.14, "highest_plasma_frequency_eV": 4.2, "resistivity_times_mean_free_path_along_best_axis_1e-16_ohm_m2": 12.0, "resistivity_times_mean_free_path_along_worst_axis_1e-16_ohm_m2": 16.7}, "ground_state": {"method": "r²SCAN", "program": "dft", "energy_above_hull_meV_per_atom": 40, "magnetic_order": "none"}, "notes_on_the_results": {"notes": ["The plasma frequency is 4.20 eV in the ab plane and 3.14 along c, with a root mean square of 3.88. On their own k-mesh, these sums have 0.91 states per eV and atom at the Fermi level.", "The resistivity times λ is 12.0 × 10⁻¹⁶ Ω m² in the ab plane and 16.7 along c, with a harmonic mean of 13.2.", "A check of the slopes at some points suggests that the interpolation makes the plasma frequency about 3% too low."]}, "run_times": {"this_property": ["r²SCAN single point with band energies, 39 runs (16 atoms, 245 k-points): from 9 s (bands at 40 k-points) to 88 s (bands at 320 k-points) on 16 vCPUs, summing to 34 min.", "BoltzTraP2, band interpolation and Boltzmann transport, 5 runs (16 atoms): from 3 s (14 bands, 40 irreducible k-points) to 19 s (15 bands, 1,404 irreducible k-points) on 4 vCPUs (Intel Xeon), summing to 39 s.", "BoltzTraP2, band interpolation and Boltzmann transport, 2 runs (16 atoms, 15 bands): 86 s (3,672 irreducible k-points) and 9.2 min (10,115 irreducible k-points) on 32 vCPUs (Intel Xeon).", "Together these used 15 vCPU-hours."]}}